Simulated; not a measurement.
{"formula": "Tl2CaIrO6", "space_group": "P2_1/c", "property": "orbital make-up of the electronic states", "method": {"name": "r²SCAN, with Löwdin's projections of the states", "program": "our DFT code", "known_error": "In our tests on 61 crystals, our DFT code and VASP agreed within 0.05 eV on a centre and 1 point on a share nine times in ten, but another choice of orbitals often changes a share by 10 to 60% of itself, and typically moves a centre by 0.1 eV, or by 0.3 for an early metal's d and 0.7 for a metal's p."}, "notes": ["Our DFT code projects the states on free atoms' orbitals, made orthogonal by Löwdin's method, and our own script averages over energy, so counts and shares are approximate.", "A shell's centre is the mean energy of the middle 80% of its filled states, over all its element's atoms, and its marks are the means around their 10% and 90% points. Its count includes its share of the bonds, so a formally empty shell has one too.", "What a shell has below the lowest energy that is counted, as in the 2s bands of N, O and F, is left out, so its count can be short.", "Energies are from the Fermi level, and states are counted down to −12 eV, or −17 for Tl 6s. A shell may have gaps between its marks, so its centre is a mean and needn't be a level. Weight in a distant band can pull a mark far out, and the centre too.", "Densities of states are of both spins, and are converged to about 5%, except beside narrow peaks and in dips. Those at the Fermi level are averaged over about 0.1 eV, so beside a steep edge they take in its tail.", "The rest of the states lies in shells that aren't named, such as most elements' outer s, or in no orbital, as between the atoms. Most metals' empty p shells aren't projected on, so their neighbours' counts and shares take in part of that weight.", "The empty d shell of Ca is projected on for the shares, and not for the counts.", "The d shell of Ca is wide enough to take in part of the neighbours' states, so its weight at the Fermi level can be too high.", "These states are calculated without spin–orbit coupling, which would split Ir 5d and Tl 6p.", "The remaining notes are on the crystal's structure and ground state.", "Without a U, r²SCAN can turn an insulating oxide or halide with moments into a metal.", "The magnetic orders were compared without spin–orbit coupling, which is strong on Ir, and can change which is lowest.", "r²SCAN can give a metal moments that are too large, or that the real one lacks, and can choose the wrong order."], "values": {"filled_shells": {"Tl 6s": {"electrons_per_atom": 1.1, "centre_eV": -5.42, "lower_mark_eV": -7.6, "upper_mark_eV": -1.0}, "Tl 6p": {"electrons_per_atom": 0.7, "centre_eV": -4.22, "lower_mark_eV": -6.7, "upper_mark_eV": -1.4}, "Ir 5d": {"electrons_per_atom": 6.4, "centre_eV": -4.17, "lower_mark_eV": -7.0, "upper_mark_eV": -0.5}, "O 2p": {"electrons_per_atom": 4.9, "centre_eV": -3.84, "lower_mark_eV": -6.7, "upper_mark_eV": -1.8}}, "states_at_the_fermi_level_per_eV_per_atom": 0.2, "mean_states_per_eV_per_atom_in_ranges_from_the_fermi_level": {"−1.5 to 0 eV": 0.32, "−0.3 to 0 eV": 0.24, "0 to 0.3 eV": 0.21, "0 to 1.5 eV": 0.22}, "shares_at_the_fermi_level_percent": {"Ir 5d": 45, "O 2p": 38, "Tl 6s": 8, "Tl 6p": 4, "Ca 3d": 1, "the rest": 4}, "states_at_the_fermi_level_per_eV_per_atom_of_its_element": {"Tl 6s": 0.077, "Tl 6p": 0.042, "Ca 3d": 0.019, "Ir 5d": 0.88, "O 2p": 0.12}}, "structure": {"cell": {"a": 5.641, "b": 5.746, "c": 9.822, "beta": 124.25}, "sites": [["Tl", "4e", 0.2202, 0.0457, 0.7395], ["Ca", "2a", 0, 0, 0], ["Ir", "2d", 0.5, 0, 0.5], ["O", "4e", 0.1642, 0.1861, 0.4416], ["O", "4e", 0.2467, 0.7304, 0.4215], ["O", "4e", 0.4024, 0.0667, 0.2781]], "relaxed_in": "r²SCAN", "starting_structure": "a calculated one from the Alexandria database"}, "ground_state": {"method": "r²SCAN", "program": "our DFT code", "energy_above_hull_meV_per_atom": 32, "magnetic_order": "ferromagnetic"}, "notes_on_the_results": {"notes": ["Within 1.5 eV of the Fermi level the density of states, per eV and atom and averaged over about 0.1 eV, is highest (0.48) at −0.80 eV. It stays above half of that from −1.38 to −0.12 eV. Within 1.5 eV of the Fermi level it is lowest (0.098) at +0.65 eV."]}, "run_times": {"this_property": ["Our DFT code, r²SCAN single point with density of states, 2 runs (20 atoms, 210 k-points, 1,152-point k-mesh for the density of states, spin-polarised): 3.0 to 4.1 min each on 16 vCPUs (Intel Xeon).", "Of these, the runs added for the analysis of the shells (methods run: r²SCAN) used 49 vCPU-minutes.", "Of these, the runs added for the analysis of the Fermi level (methods run: r²SCAN) used 66 vCPU-minutes.", "A calculation may also rest on runs that weren't added for it."]}}